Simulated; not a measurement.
{"property": "binding of a point defect to a dislocation", "host": "GaN", "host_structure": "wurtzite", "dislocation": "threading screw (c-type) dislocation", "burgers_vector": "[0001], 5.18 Å long", "line": "[0001]", "form": "a bonding that the learned potential proposed", "defect": "interstitial N", "series": ["Interstitials at the threading screw (c-type) dislocation in GaN, by defect", "Interstitial N at the dislocations of GaN, by dislocation"], "definition": "The defect's energy in the perfect crystal less that at its best place found at the core, each over the same cell without it, so that a positive value means attraction. The defect is defined by the atoms added and removed, and may take any shape. The main value has the Fermi level at the middle of each method's own gap, and on each side the charge that HSE06 makes stable there, among those found. The cores' own bands keep their filling.", "cell": "A periodic cell of 672 atoms, 10.4 Å long along the line, has two straight dislocations of opposite sign. Each lies 18 Å from the nearest other, and the cell was strained to cancel its mean stress, except along the line. One dislocation takes the defect.", "method": "Plane-wave PAW DFT in our DFT code, at 0 K, with no vibrations or spin–orbit coupling. Every run has a cutoff of 330 eV (the middle of its fade, and below the program's default for many elements) and Gaussian smearing of 0.01 eV. r²SCAN relaxed the structures, at its own lattice. The values in HSE06 and a dielectric-dependent r²SCAN hybrid (18.4% exact exchange, which is 1/ε∞ in r²SCAN) are single points on those. Each supercell's energy follows our DFT code's search for lower electronic states, magnetic ones included. The reference is a perfect supercell of 672 atoms with the same length along the line. Forces are under 0.02 eV/Å, at the k-point (¼, ¼, ¼). Charged cells have Kumagai and Oba's correction, with r²SCAN's static permittivity (a mean of 9.9), and the two cells are aligned by the potential at the atoms farthest from the cores. A charge counts only where our own test finds its carriers bound to the defect, and not spread through the cell or along a core. A carrier that only a hybrid's own relaxation would trap is missed.", "search": "At the core the learned potential PET-MAD made 96 relaxations, from unlike hollows and other places and from random leaps. At each charge of the main search another learned potential relaxed 76 starts. In 128 more in all, the interstitial had changed places with a near atom. DFT relaxed 22 structures: the lowest of those, and at other charges its own lowest and some with a bond opened. The perfect crystal was searched likewise, with 23 in DFT.", "known_errors": "This kind of calculation missed its small check against measurements. In Si, r²SCAN binds neutral O 44% and neutral B 90% more strongly than measured, and neutral Au 53% more weakly, though measurements average over sites. A weaker check of sites, mostly against images of nitride alloys, passed with 9 of 10: in eight cases in GaN, AlN and diamond (four from one experiment) r²SCAN puts the solute on the observed side of the core, as its size alone would, and in GaN it picks the dislocation that gathers more Al, but not the one that gathers more Mg. Binding energies in other hosts, and the charge levels, are unchecked. In 15 repeats, a cell with 1.8 times the atoms changed r²SCAN's binding by 0.025 eV (3%) on average, and by up to 0.08 eV (20%) for a charged dopant in GaAs. In 5, a longer line changed it by 0.016 eV (1%) on average. In 29 random cases, two searches from different seeds, one twice as wide and neither with exchanges of atoms, gave main values within 0.05 eV in 25. For a vacancy and an interstitial in SiC they differed by 0.6 and 0.7 eV (19 and 66%). In 6 cases the energy at some charge differed by over 0.1 eV, so the other charges and the levels are less sure. On 67 bindings in 14 semiconductors, r²SCAN in VASP differed by 0.024 eV (2%) on average, and at most by 0.18 eV (43%), for Cu in InP. That leaves out five in which VASP ended in another spin state, and those in which it gave no value. In 58 tests of r²SCAN, PBEsol and RPBE on small cells, these settings gave forces within 0.5% of those at 600 eV with the default cores.", "charge": {"at_the_core": 1, "in_the_perfect_crystal": 1}, "binding_energy_eV": {"r²SCAN": 3.42, "HSE06": 3.51, "dielectric-dependent r²SCAN hybrid": 3.42}, "agreement": "All find attraction. They span 0.09 eV, or 3% of their mean size.", "by_charge": {"+3": {"r²SCAN at the core": "leaves holes in a band", "r²SCAN in the perfect crystal": "leaves holes in a band"}, "+2": {"r²SCAN at the core": "not calculated", "r²SCAN in the perfect crystal": "2 N at 0.60 Å from the defect's middle, 1.0 μB, and metastable, as freeing carriers to a band gains 0.16 eV"}, "+1": {"r²SCAN at the core": "a central N with 2 N at 1.24–1.38 Å, 0.0 μB", "r²SCAN in the perfect crystal": "2 N at 0.57–0.69 Å from the defect's middle, 2.0 μB", "binding_eV": {"r²SCAN": 3.42, "HSE06": 3.51}}, "0": {"r²SCAN at the core": "a central N with 1 N + 1 Ga at 1.34–1.90 Å, 1.0 μB", "r²SCAN in the perfect crystal": "a central N with 1 N + 2 Ga at 1.35–1.90 Å, 1.0 μB", "binding_eV": {"r²SCAN": 3.08, "HSE06": 3.13}}, "−1": {"r²SCAN at the core": "a central N with 1 N + 2 Ga at 1.44–2.10 Å, 0.0 μB", "r²SCAN in the perfect crystal": "a central N with 1 N + 2 Ga at 1.45–1.84 Å, 0.0 μB", "binding_eV": {"r²SCAN": 3.44, "HSE06": 3.46}}, "−3": {"r²SCAN at the core": "leaves electrons in a band", "r²SCAN in the perfect crystal": "leaves electrons in a band"}}, "charge_levels": {"about": "Transitions between the charges that count, in eV above the perfect crystal's valence edge, so with no shallow, hydrogen-like ones. HSE06 has only the charges that r²SCAN makes stable, or nearly so, in or near its gap, at the core or in the crystal. The core's are given only within the window in which the clean core stays neutral, as judged by the clean array's bands and by opening a bond to trap two carriers, with like trials of one.", "r²SCAN": {"crystal's_gap": 2.37, "in_the_perfect_crystal": {"+1/0": 1.47, "0/−1": 2.06}, "window": [1.02, 2.25], "at_the_core": {"+1/−1": 1.75}, "binding_eV_with_the_Fermi_level_at_the_window's_ends": [3.42, 3.44]}, "HSE06": {"crystal's_gap": 3.21, "in_the_perfect_crystal": {"+2/+1": 0.28, "+1/0": 1.97, "0/−1": 2.62}, "window": [1.36, 3.07], "at_the_core": {"+1/−1": 2.31}, "binding_eV_with_the_Fermi_level_at_the_window's_ends": [3.51, 3.46]}}, "by_place": {"about": "r²SCAN's binding at each unlike place that it relaxed, with the charge −1 there and in the perfect crystal.", "columns": ["x from the core's middle (Å)", "y", "the clean site's volume (% over the crystal's)", "nearest atoms", "binding (eV)"], "rows": [[1.0, 1.1, 2.6, "a central N with 1 N + 2 Ga at 1.44–2.10 Å", 3.44], [1.2, 1.0, 1.8, "a central N with 1 N + 2 Ga at 1.45–2.12 Å", 3.16], [0.0, -0.1, -1.1, "3 N at 0.62–1.71 Å from the defect's middle", 2.65], [0.6, -0.6, 0.4, "a central N with 1 N + 3 Ga at 1.45–2.02 Å", 2.51], [0.1, -0.1, -1.1, "3 N + 1 Ga at 0.55–2.17 Å from the defect's middle", 2.47], [0.6, -1.1, 0.4, "a central N with 1 N + 2 Ga at 1.40–1.88 Å", 2.4]]}, "structures_in_r²SCAN": {"about": "Of the main states. Atoms are given in Å from the middle of the defect, with z along the line, and at the core y normal to {1-100}. The crystal's nearest neighbours are 1.95 Å apart. An interstitial's clean site is the six nearest atoms of the clean cell.", "clean_core": {"period_ang": 5.18, "in_5.18_ang_of_line": {"rings_of_3_4_5_or_7_atoms": {"4": 2, "7": 12}, "atoms_without_their_four_usual_neighbours": {"Ga bonded to 1 Ga and 3 N": 2, "N bonded to 3 Ga and 1 N": 2}}, "shortest_and_longest_bonds_ang": {"Ga–N": [1.88, 2.18], "Ga–Ga": [2.25, 2.25], "N–N": [1.48, 1.48]}, "least_and_greatest_bond_angle_deg": [73, 135]}, "at_the_core": {"ang_from_the_core's_middle": 0.3, "clean_site's_Voronoi_volume_percent_over_the_crystal's": -0.5, "electron's_potential_energy_at_the_clean_site_over_the_far_atoms'_eV": -0.3, "nearest_atoms": "a central N with 2 N at 1.24–1.38 Å", "host_atoms_that_moved_over_0.3_bonds": 0, "moment_added_to_the_cell_muB": 0.0, "charge_correction_eV": 0.05, "atoms": ["N -0.06 0.08 -0.03", "N 0.78 -0.80 -0.29", "N -1.35 0.02 -0.53", "Ga -1.26 2.00 -0.33", "Ga 2.37 0.10 0.66", "Ga 0.62 -1.08 2.41", "N -1.32 1.90 1.61", "Ga 0.51 -2.75 -0.58", "Ga -1.32 0.14 -2.54", "N 2.05 1.96 0.52", "Ga -1.26 0.18 2.69", "Ga -2.85 -0.85 0.61", "Ga 2.00 1.84 -1.44", "N 0.65 -2.76 1.38", "N 0.30 2.78 -1.47", "Ga 0.41 2.77 1.70", "N 2.07 -0.01 -2.64", "N 2.17 0.02 2.58", "Ga 0.48 -1.07 -3.17"]}, "in_the_perfect_crystal": {"nearest_atoms": "2 N at 0.57–0.69 Å from the defect's middle", "host_atoms_that_moved_over_0.3_bonds": 1, "moment_added_to_the_cell_muB": 2.0, "charge_correction_eV": 0.06, "atoms": ["N 0.00 0.47 0.33", "N 0.00 -0.57 -0.39", "Ga -1.82 1.06 0.75", "Ga 1.82 1.06 0.75", "Ga 0.00 -0.14 -2.30", "Ga 0.00 -2.23 0.64", "Ga 0.00 -0.05 3.17", "N -3.18 -0.05 -0.01", "N 3.18 -0.05 -0.01", "N 0.00 -1.91 2.54", "N -1.59 0.86 -2.64", "N 1.59 0.86 -2.64", "N -1.63 2.79 -0.02", "N 1.63 2.79 -0.02", "N -1.64 0.89 2.65", "N 1.64 0.89 2.65", "N 1.64 -2.91 -0.05", "N -1.64 -2.91 -0.05", "N 0.00 -2.00 -2.73"]}}, "run_times": ["r²SCAN relaxation of the host alone in the dipole's cell, with a search for lower electronic states, in our DFT code (672 atoms): 733 s on 32 vCPUs (AMD EPYC).", "a search of a defect's sites and shapes, with the learned potential PET-MAD, 2 runs (672 atoms): 446 to 557 s each on 16 vCPUs (AMD EPYC).", "r²SCAN relaxation of the defect in the dipole's cell, with a search for lower electronic states, in our DFT code, 22 runs (673 atoms): 40 to 496 s each on one H100.", "relaxations with a learned potential, and not DFT, 17 runs (673 atoms): 11 to 46 s each on one shared H100.", "HSE06 single point of the defect in the dipole's cell, with a search for lower electronic states, in our DFT code, 3 runs (673 atoms): 84 to 95 s each on one H100.", "HSE06 single point of the host alone in the dipole's cell, with a search for lower electronic states, in our DFT code (672 atoms): 83 s on one H200.", "r²SCAN relaxation of carriers that the clean core traps, in the dipole's cell, with a search for lower electronic states, in our DFT code, 8 runs (672 atoms): 875 to 9,835 s each on 32 vCPUs (AMD EPYC, AMD EPYC 9755, Intel Xeon).", "HSE06 single point of carriers that the clean core traps, in the dipole's cell, with a search for lower electronic states, in our DFT code (672 atoms): 83 s on one H200.", "HSE06 single point of carriers that the clean core traps, in the dipole's cell, with a search for lower electronic states, in our DFT code, which lacked memory, which ended unfinished, 2 runs: 1,740 to 2,451 s each on 60 vCPUs (AMD EPYC).", "HSE06 single point of carriers that the clean core traps, in the dipole's cell, with a search for lower electronic states, in our DFT code, 2 runs (672 atoms): 4,085 to 4,305 s each on 32 vCPUs (Intel Xeon).", "dielectric-dependent r²SCAN hybrid single point of the defect in the dipole's cell, with a search for lower electronic states, in our DFT code (673 atoms): 109 s on one H100.", "dielectric-dependent r²SCAN hybrid single point of the host alone in the dipole's cell, with a search for lower electronic states, in our DFT code (672 atoms): 111 s on one H100.", "r²SCAN relaxation of the host alone in the perfect supercell, with a search for lower electronic states, in our DFT code (672 atoms): 531 s on 32 vCPUs (AMD EPYC).", "r²SCAN relaxation of the defect in the perfect supercell, with a search for lower electronic states, in our DFT code, 23 runs (673 atoms): 37 to 410 s each on one H100.", "HSE06 single point of the defect in the perfect supercell, with a search for lower electronic states, in our DFT code, 4 runs (673 atoms): 84 to 157 s each on one H100.", "HSE06 single point of the host alone in the perfect supercell, with a search for lower electronic states, in our DFT code (672 atoms): 81 s on one H100.", "dielectric-dependent r²SCAN hybrid single point of the defect in the perfect supercell, with a search for lower electronic states, in our DFT code (673 atoms): 106 s on one H100.", "dielectric-dependent r²SCAN hybrid single point of the host alone in the perfect supercell, with a search for lower electronic states, in our DFT code (672 atoms): 99 s on one H200."]}